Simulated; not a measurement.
{"formula": "EuMg2Al2N4", "space_group": "Cm", "property": "Mössbauer parameters", "of": {"nucleus": "151Eu"}, "method": {"name": "r²SCAN", "program": "dft", "known_error": "In our tests its isomer shifts missed 26 measured ones by 1.3 mm/s on average, of a range of 14."}, "notes": ["The parameters are for atoms at rest. Velocities are for the γ ray of 21.54 keV. The coupling is eQVzz, for the ground level's tabulated quadrupole moment Q of +903 mb (Stone, IAEA, INDC(NDS)-0833, 2021).", "The isomer shift is against EuF₃, from the density at the nucleus by a straight line that is fitted to the measured shifts of 26 sites. It spreads the shifts of Eu(II) about half as widely again as they are measured. For Eu(III) it has held only in oxides and a fluoride. Beside Cl and Br, r²SCAN left that ion partly divalent, and its shift 4 mm/s too low. We haven't compared this nucleus's calculated couplings with measured ones.", "Spin–orbit coupling is left out, which can move the gradients at and beside Eu. In our tests it moved some heavy elements' by next to nothing, and Bi's in Bi₂Se₃ by over half.", "The gradients are those of the magnetic state, whose order, uneven filling of the orbitals or slight distortion can give a site a gradient or an asymmetry that the structure's symmetry forbids.", "Where the asymmetry is near 1, the signs and Vzz's axis say little.", "The remaining notes are on the crystal's structure and ground state.", "r²SCAN can make the volume of a compound of divalent Eu 5% too small.", "r²SCAN puts europium's filled 4f states too high, so the real gap may be much wider than r²SCAN's.", "r²SCAN can choose the wrong magnetic order, or give one to a crystal that really has none."], "structure": {"cell": {"a": 11.52, "b": 3.295, "c": 8.158, "beta": 134.64}, "sites": [["Eu", "2a", 0, 0, 0], ["Mg", "2a", 0.1837, 0, 0.5539], ["Mg", "2a", 0.6496, 0, 0.8336], ["Al", "2a", 0.384, 0, 0.1923], ["Al", "2a", 0.8211, 0, 0.4621], ["N", "2a", 0.2724, 0, 0.8762], ["N", "2a", 0.4069, 0, 0.6359], ["N", "2a", 0.6046, 0, 0.348], ["N", "2a", 0.8103, 0, 0.2201]], "relaxed_in": "r²SCAN", "starting_structure": "a calculated one, made by putting other elements into a structure from the Materials Project or the Crystallography Open Database and relaxing it with the learned potential PET-OMat"}, "values": {"sites": {"Eu": {"isomer_shift_mm_per_s": -11.2, "quadrupole_coupling_mm_per_s": -4.64, "Vzz_1e21_V_per_m2": -3.69, "asymmetry": 0.88, "Vzz_axis": "at 85° to its shortest bond (to N)"}}}, "ground_state": {"method": "r²SCAN", "program": "dft", "energy_above_hull_meV_per_atom": 10, "magnetic_order": "ferromagnetic"}, "notes_on_the_results": {"notes": ["No hyperfine field is given, since in our tests at Eu and Gd its contact part was 3 to 8 times the whole measured field."]}, "run_times": {"this_property": ["r²SCAN single point with electric field gradients (9 atoms, 900 k-points, spin-polarised): 59 s on 16 vCPUs (Intel Xeon)."]}}